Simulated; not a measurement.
{"material": "amorphous SiO₂/largely crystalline HfO₂ with an oxide layer of 75% Sn and 25% C", "family": "dipole layers between amorphous silica and largely crystalline hafnia", "design": {"dopant": "C", "codopant": "Sn", "share": 75}, "added_cations_1e14_per_cm2": {"C": 1.81, "Sn": 5.44}, "method": "Learned potentials made this structure. NEP89 quenched the two films, and PET-MAD relaxed them, and then, with every mass set to 25 u, melted the middle of the stack at 5000 K, held it at 3200 K for 4.5 ps, cooled it to 1400 K in 9 ps and then to 100 K, and relaxed it. r²SCAN at 500 eV (PAW, Γ point, dipole correction) then relaxed it for up to 12 steps, towards 0.12 eV/Å. Atoms tagged 0 stayed where the potentials put them, and those tagged 2 moved as one body. The undoped stacks' and crystalline oxides' values were calculated beforehand in the DFT code, with the same PAW files. A threshold shift is the vacuum step of a blank, which is the same stack with a layer of HfO₂, less this stack's. In trials with C alone, no chain of bonds joined the silica to the hafnia in 12 of 16 cells. The shift of such a cell is that of two separate faces with the oxide between them, and not of a bonded gate stack. About half of the carbon was free CO₂.", "check_against_measurements": "This method missed its check: for six elements, differences between mean shifts were 0.32 V off, where 0.25 was allowed and predicting no change gives 0.44. That supports a large change's direction, and not its size. The other quantities are unchecked. No measured shift was compared for C. No measured shift was compared for Sn.", "limits": "There is no silicon channel, gate metal or fixed charge, and the layer was put at the interface by hand. The potentials have no explicit long-range electrostatics. PET-MAD's energies favour large dipoles more than r²SCAN's do, so it probably exaggerates differences between layers. The slab's free faces can set its gap. The melt's height is fixed by an assumed volume for each oxide, which the added thickness mostly repeats.", "note": "This is one small glass. Its step scatters from glass to glass by 0.6 to 1.2 V, depending on the layer, so only the mean of many is a prediction. A state's shares are as the DFT code divides it among the atoms, and another division would give other shares.", "zero_of_the_shifts": "The blank only adds HfO₂ to HfO₂, which should shift nothing, yet its vacuum step lies 0.26 ± 0.05 V from that of the stack with no layer, for an unknown cause. So the zero of these shifts is unsure by about that much, and those from the blank were mostly more negative than the measured ones. This layer's mean shift is negative from the blank and positive from the stack with no layer, so the calculation doesn't show which way it moves a threshold.", "threshold_shift_of_all_cells_V": {"mean": -0.036, "standard_error": 0.083, "cells": 109, "mean_from_the_stack_with_no_layer": 0.243}, "r2SCAN": {"vacuum_step_hafnia_less_silica_eV": -1.411, "slab_gap_eV": 2.984, "highest_filled_state_shares": {"O": 0.96, "Si": 0.0, "Hf": 0.04, "Sn": 0.0, "C": 0.0}, "lowest_empty_state_shares": {"O": 0.59, "Si": 0.01, "Hf": 0.04, "Sn": 0.35, "C": 0.01}, "threshold_shift_V": -0.588, "largest_force_left_eV_per_angstrom": 0.417, "dopants": {"C": {"effective_coordination_number": 2.0, "oxygen_bond_angstrom": 1.162, "share_of_its_oxygens_on_Si": 0.0, "share_of_its_oxygens_on_Hf": 0.0}, "Sn": {"effective_coordination_number": 5.06, "oxygen_bond_angstrom": 2.052, "share_of_its_oxygens_on_Si": 0.1, "share_of_its_oxygens_on_Hf": 0.62}}, "Si_O_Si_bridges": 47, "oxygens_on_one_Si": 2, "O_O_bonds": 0}, "HSE06_on_that_structure": {"vacuum_step_hafnia_less_silica_eV": -1.459, "slab_gap_eV": 4.016}, "structure_from_the_learned_potentials": {"cell_angstrom": [10.5, 10.5, 30.0], "elements": "O O O O Si O O Si O O O Si O O Si O O Si O O O O O O O O O O Si O Si O Si O O Si O Si O O O O Si O Si O O Si O O Si Si Si O O Si O O O O O Si Si O Si Si O Si Si Si O O O O O O O O O O O Hf Hf O Hf Hf O O O O O O O O O O O O O Hf O Hf O Hf O O O Hf O O O O Hf O O O O O Hf O Hf O Hf Hf Hf Hf Hf Hf Hf Hf O O O Hf Hf O O Hf O O O Hf O Hf Sn O O O O O O C O C Sn Sn O O O Sn Sn O O O O O Sn O", "tags": "101111010100111100110011010010011000100010010101010101110000000101001001112111112221212111222121222222121211122211112212112111112122122222221112111111111111111111111111", "positions_angstrom": [[1.231, 1.86, 10.166], [8.316, 8.392, 5.625], [4.222, 3.91, 11.853], [0.856, 0.126, 12.169], [1.229, 1.665, 11.79], [8.853, 4.613, 12.519], [6.318, 6.711, 5.446], [4.172, 2.282, 11.773], [1.421, 1.264, 5.7], [6.564, 0.464, 10.547], [6.534, 1.057, 6.125], [5.37, 5.598, 6.138], [4.607, 9.296, 10.479], [4.494, 5.088, 9.657], [9.012, 7.619, 10.967], [0.066, 2.65, 12.323], [9.181, 1.003, 5.766], [1.27, 0.757, 8.997], [7.549, 0.025, 13.058], [7.977, 2.261, 11.787], [0.269, 9.429, 5.901], [5.67, 9.144, 5.933], [8.119, 7.173, 12.239], [3.251, 7.392, 9.343], [2.613, 5.385, 7.741], [6.457, 5.196, 11.604], [7.86, 4.992, 8.302], [8.038, 2.604, 7.483], [4.885, 5.246, 11.214], [3.978, 0.631, 5.901], [2.709, 4.539, 6.357], [9.264, 6.288, 10.101], [3.697, 7.998, 10.793], [3.137, 3.019, 6.654], [5.168, 0.045, 8.198], [8.206, 8.943, 8.525], [1.212, 9.804, 9.725], [0.126, 0.5, 6.284], [1.202, 4.577, 5.765], [2.591, 0.856, 8.07], [2.699, 1.962, 12.404], [9.595, 8.329, 7.947], [6.825, 8.054, 6.208], [4.367, 6.753, 11.632], [2.78, 1.459, 6.569], [4.221, 1.499, 10.316], [8.992, 4.563, 5.963], [7.636, 5.665, 12.613], [10.44, 6.802, 5.972], [5.466, 1.705, 12.577], [10.389, 5.257, 6.445], [1.083, 9.293, 11.265], [3.793, 6.082, 8.582], [10.381, 8.266, 11.485], [9.423, 3.679, 10.121], [6.896, 1.085, 12.031], [3.939, 5.173, 5.469], [8.042, 10.459, 7.96], [7.034, 8.044, 7.836], [0.086, 0.824, 7.896], [4.993, 6.322, 7.539], [9.786, 8.22, 6.331], [7.77, 4.099, 6.953], [8.213, 8.747, 10.112], [9.235, 4.966, 9.172], [5.124, 0.201, 9.829], [6.305, 4.276, 6.294], [5.329, 0.082, 6.575], [9.205, 3.281, 11.683], [7.97, 1.132, 6.848], [10.423, 5.112, 8.08], [2.435, 8.505, 11.66], [4.525, 3.574, 20.901], [1.836, 0.102, 20.695], [5.691, 7.064, 24.5], [9.806, 7.068, 20.837], [4.607, 0.032, 17.153], [4.61, 5.102, 18.879], [4.542, 0.1, 20.883], [8.759, 7.158, 17.011], [8.454, 1.813, 22.737], [1.734, 8.81, 24.126], [4.32, 0.061, 23.026], [4.444, 8.846, 19.06], [9.567, 3.563, 23.026], [5.822, 5.406, 20.493], [5.732, 5.308, 22.543], [1.952, 5.13, 18.598], [8.903, 10.362, 16.869], [7.094, 5.511, 18.817], [8.133, 7.059, 24.552], [2.881, 0.06, 24.55], [3.205, 5.311, 22.738], [7.061, 3.483, 20.431], [0.44, 7.063, 24.498], [7.107, 10.485, 20.62], [5.691, 3.56, 24.501], [0.483, 8.809, 22.541], [2.882, 3.56, 24.554], [1.733, 5.31, 24.126], [8.132, 0.06, 24.55], [6.986, 8.81, 24.127], [9.813, 3.552, 20.86], [1.734, 1.808, 24.126], [1.698, 7.119, 20.098], [0.482, 5.311, 22.54], [9.599, 1.852, 18.924], [0.7, 8.908, 20.383], [4.649, 7.017, 20.962], [3.204, 1.812, 22.737], [8.456, 8.81, 22.737], [8.453, 5.312, 22.736], [8.48, 7.021, 19.166], [7.041, 1.453, 18.607], [2.043, 1.833, 18.811], [7.139, 7.123, 20.678], [8.132, 3.562, 24.553], [5.732, 1.802, 22.544], [0.622, 5.28, 20.341], [0.481, 1.802, 22.542], [3.216, 3.557, 19.188], [9.79, 0.055, 20.774], [6.984, 1.809, 24.128], [5.863, 8.741, 20.471], [3.268, 0.11, 19.184], [8.397, 3.569, 18.964], [0.626, 1.857, 20.376], [5.754, 4.939, 17.261], [4.319, 3.562, 23.03], [5.941, 1.74, 20.466], [2.882, 7.06, 24.551], [5.732, 8.808, 22.543], [1.018, 2.804, 15.982], [9.57, 0.062, 23.025], [6.984, 5.31, 24.128], [3.204, 8.811, 22.736], [0.441, 3.562, 24.496], [4.319, 7.062, 23.027], [5.692, 0.062, 24.499], [0.44, 0.061, 24.498], [9.623, 5.248, 18.941], [8.477, 0.062, 19.088], [7.035, 8.751, 18.603], [9.57, 7.061, 23.024], [5.325, 8.593, 17.204], [6.773, 1.486, 15.444], [6.45, 8.948, 15.478], [6.168, 6.704, 16.504], [2.958, 5.205, 14.85], [7.225, 3.587, 17.265], [1.058, 7.514, 16.589], [2.111, 5.387, 14.08], [3.878, 7.213, 17.015], [1.076, 1.652, 15.95], [5.697, 1.77, 17.062], [2.302, 7.156, 18.131], [4.564, 1.875, 18.982], [1.267, 5.561, 13.303], [1.128, 0.489, 15.899], [7.782, 10.39, 15.027], [7.656, 7.27, 15.331], [1.818, 3.594, 20.644], [4.523, 3.371, 16.827], [1.863, 9.202, 18.602], [9.73, 8.797, 18.857], [7.193, 5.774, 14.165], [10.06, 8.704, 16.714], [9.065, 8.718, 14.826]]}, "structure_after_r2SCAN": {"cell_angstrom": [10.5, 10.5, 30.0], "elements": "O O O O Si O O Si O O O Si O O Si O O Si O O O O O O O O O O Si O Si O Si O O Si O Si O O O O Si O Si O O Si O O Si Si Si O O Si O O O O O Si Si O Si Si O Si Si Si O O O O O O O O O O O Hf Hf O Hf Hf O O O O O O O O O O O O O Hf O Hf O Hf O O O Hf O O O O Hf O O O O O Hf O Hf O Hf Hf Hf Hf Hf Hf Hf Hf O O O Hf Hf O O Hf O O O Hf O Hf Sn O O O O O O C O C Sn Sn O O O Sn Sn O O O O O Sn O", "tags": "101111010100111100110011010010011000100010010101010101110000000101001001112111112221212111222121222222121211122211112212112111112122122222221112111111111111111111111111", "positions_angstrom": [[1.198, 1.867, 10.155], [8.316, 8.392, 5.625], [4.129, 4.003, 11.843], [0.859, 0.137, 12.167], [1.197, 1.683, 11.78], [8.732, 4.556, 12.565], [6.318, 6.711, 5.446], [4.111, 2.375, 11.726], [1.421, 1.264, 5.7], [6.501, 0.486, 10.565], [6.534, 1.057, 6.125], [5.37, 5.598, 6.138], [4.518, 9.364, 10.483], [4.455, 5.066, 9.631], [8.978, 7.6, 10.976], [0.05, 2.678, 12.321], [9.181, 1.003, 5.766], [1.27, 0.757, 8.997], [7.165, 0.044, 13.196], [8.024, 2.131, 11.844], [0.269, 9.429, 5.901], [5.67, 9.144, 5.933], [8.06, 7.111, 12.211], [3.259, 7.401, 9.33], [2.613, 5.385, 7.741], [6.464, 5.154, 11.404], [7.86, 4.992, 8.302], [8.038, 2.604, 7.483], [4.875, 5.27, 11.165], [3.978, 0.631, 5.901], [2.709, 4.539, 6.357], [9.29, 6.294, 10.093], [3.671, 8.023, 10.777], [3.137, 3.019, 6.654], [5.168, 0.045, 8.198], [8.206, 8.943, 8.525], [1.207, 9.806, 9.734], [0.126, 0.5, 6.284], [1.202, 4.577, 5.765], [2.591, 0.856, 8.07], [2.664, 2.011, 12.373], [9.595, 8.329, 7.947], [6.825, 8.054, 6.208], [4.405, 6.793, 11.595], [2.78, 1.459, 6.569], [4.185, 1.568, 10.279], [8.992, 4.563, 5.963], [7.52, 5.621, 12.551], [10.44, 6.802, 5.972], [5.424, 1.878, 12.52], [10.389, 5.257, 6.445], [1.052, 9.291, 11.27], [3.793, 6.082, 8.582], [10.324, 8.294, 11.513], [9.352, 3.683, 10.147], [6.791, 1.114, 12.053], [3.939, 5.173, 5.469], [8.042, 10.459, 7.96], [7.034, 8.044, 7.836], [0.086, 0.824, 7.896], [4.993, 6.322, 7.539], [9.786, 8.22, 6.331], [7.77, 4.099, 6.953], [8.191, 8.736, 10.112], [9.235, 4.966, 9.172], [5.074, 0.248, 9.82], [6.305, 4.276, 6.294], [5.329, 0.082, 6.575], [9.155, 3.257, 11.707], [7.97, 1.132, 6.848], [10.423, 5.112, 8.08], [2.391, 8.466, 11.656], [2.88, 3.228, 20.764], [0.221, -0.226, 20.522], [4.039, 6.759, 24.35], [8.205, 6.736, 20.712], [3.157, -0.286, 16.885], [3.004, 4.68, 18.717], [2.892, -0.202, 20.712], [7.372, 6.916, 17.006], [6.801, 1.507, 22.587], [0.081, 8.504, 23.976], [2.668, -0.244, 22.877], [2.789, 8.566, 18.832], [7.915, 3.257, 22.877], [4.193, 5.107, 20.317], [4.079, 5.002, 22.394], [0.385, 4.846, 18.544], [7.625, 10.102, 16.89], [5.421, 5.302, 18.606], [6.48, 6.753, 24.402], [1.229, -0.245, 24.4], [1.552, 5.006, 22.588], [5.397, 3.209, 20.249], [-1.212, 6.757, 24.348], [5.453, 10.169, 20.455], [4.039, 3.255, 24.352], [-1.169, 8.503, 22.391], [1.229, 3.255, 24.404], [0.08, 5.005, 23.976], [6.48, -0.246, 24.4], [5.333, 8.504, 23.977], [8.181, 3.26, 20.733], [0.081, 1.503, 23.976], [0.123, 6.855, 19.993], [-1.171, 5.006, 22.39], [7.964, 1.59, 18.819], [-0.918, 8.59, 20.287], [2.985, 6.71, 20.768], [1.552, 1.506, 22.588], [6.803, 8.504, 22.587], [6.8, 5.006, 22.586], [6.878, 6.71, 19.044], [5.448, 1.175, 18.468], [0.393, 1.531, 18.678], [5.492, 6.845, 20.54], [6.48, 3.256, 24.404], [4.079, 1.497, 22.394], [-1.005, 4.978, 20.213], [-1.171, 1.496, 22.392], [1.577, 3.224, 19.101], [8.164, -0.214, 20.662], [5.332, 1.503, 23.978], [4.199, 8.436, 20.305], [1.626, -0.178, 19.02], [6.738, 3.276, 18.788], [-1.023, 1.571, 20.252], [4.08, 4.727, 17.02], [2.666, 3.256, 22.88], [4.292, 1.438, 20.299], [1.229, 6.755, 24.402], [4.08, 8.503, 22.394], [-0.488, 2.071, 15.571], [7.918, -0.244, 22.875], [5.332, 5.005, 23.978], [1.552, 8.505, 22.587], [-1.211, 3.257, 24.346], [2.667, 6.757, 22.877], [4.039, -0.244, 24.35], [-1.212, -0.245, 24.348], [7.987, 4.929, 18.824], [6.899, -0.21, 18.976], [5.415, 8.434, 18.426], [7.917, 6.756, 22.875], [3.906, 8.325, 16.98], [5.454, 1.136, 15.373], [5.229, 8.709, 15.363], [4.769, 6.331, 16.046], [2.731, 5.101, 14.391], [5.577, 3.333, 17.12], [-0.323, 7.036, 16.553], [1.991, 5.309, 13.516], [2.608, 6.731, 17.023], [-0.318, 0.933, 15.642], [4.204, 1.507, 16.836], [0.932, 6.838, 18.099], [2.934, 1.548, 18.775], [1.261, 5.526, 12.641], [-0.154, -0.223, 15.694], [6.645, 10.156, 15.048], [6.429, 7.02, 15.275], [0.176, 3.278, 20.542], [3.027, 3.064, 16.492], [0.182, 8.906, 18.361], [8.111, 8.5, 18.839], [6.771, 5.635, 13.962], [8.817, 8.405, 16.784], [7.875, 8.453, 14.9]]}, "run_times": ["melt and quench of 2 cells with the learned potential PET-MAD, 64 runs (168 atoms): 2,251 to 5,944 s each on 4 vCPUs (AMD EPYC, Intel Xeon).", "r²SCAN relaxation, 119 runs (168 atoms): 182 to 920 s each on 16 vCPUs (AMD EPYC, Intel Xeon).", "HSE06 single point, 4 runs (168 atoms): 528 to 928 s each on 16 vCPUs (AMD EPYC, Intel Xeon)."]}